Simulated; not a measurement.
{"formula": "Ti5Si4", "space_group": "Pnma", "property": "vacancy", "of": {"defect": "Ti vacancy", "site": ["Ti", "8d", 0.1594, 0.6261, 0.8271], "charge": 0}, "method": {"name": "r²SCAN supercell, relaxed in a fixed cell", "program": "dft", "known_error": "In 25 pure metals the vacancy's energy was 0.3 eV from the measured one on average and up to 1.1 eV off; no alloy or metallic compound was checked, and of magnetic compounds only two oxides, whose O vacancies were 0.3 and 0.9 eV too high."}, "notes": ["It is in a supercell of 72 atoms that repeats every 9.3 Å.", "In the compound the chemical potential of Ti is at most its element's, and wherever it is lower, the vacancy costs less by as much.", "An element's sites are numbered in the order in which the structure lists them."], "values": {"formation_energy_with_its_atom_put_in_its_element_eV": 2.94, "the_same_with_no_atom_moved_eV": 3.36, "element_as": "ω-Ti (space group P6/mmm, lower in r²SCAN than its usual form)", "change_of_net_moment_muB": 0.0}, "structure": {"cell": {"a": 6.488, "b": 12.638, "c": 6.62}, "sites": [["Ti", "4c", 0.1643, 0.25, 0.0039], ["Ti", "8d", 0.0019, 0.0958, 0.6768], ["Ti", "8d", 0.1594, 0.6261, 0.8271], ["Si", "4c", 0.0397, 0.25, 0.3926], ["Si", "4c", 0.2997, 0.25, 0.6426], ["Si", "8d", 0.1743, 0.0381, 0.0339]], "relaxed_in": "r²SCAN", "starting_structure": "a calculated one from the Materials Cloud three-dimensional crystals database, as copied in the data set Massive Atomic Diversity"}, "ground_state": {"method": "r²SCAN", "program": "dft", "energy_above_hull_meV_per_atom": 0, "magnetic_order": "none"}, "notes_on_the_results": {"notes": ["Of the sites that DFT relaxed, the cheapest is Ti3.", "Relaxing moves the nearest atoms: 6 Si by 0.06 to 0.21 Å inwards; 2 Ti by under 0.01 Å on average.", "A learned potential (PET-OMat) gave DFT its first guesses, and found no other low minimum by pushing the atoms around this vacancy. Also relaxed: Ti1, 0.36 eV higher (its largest move is Si's 0.14 Å). That comparison is only on the relaxation's coarser k-points. A further site was relaxed only with that potential, which puts Ti2 higher, though it can misrank them."]}, "run_times": {"this_property": ["The learned potential PET-OMat, relaxations of a supercell with a vacancy (71 atoms, 3 defect positions): 92 s on 16 vCPUs (AMD EPYC).", "r²SCAN relaxation in a fixed cell, 2 runs (71 atoms, 16 k-points, 4 steps): 4 s each on one H100 GPU.", "r²SCAN relaxation in a fixed cell (72 atoms, 16 k-points, 4 steps): 77 s on 16 vCPUs (Intel Xeon).", "r²SCAN single point, 5 runs: from 34 s (36 atoms, 300 k-points) to 3.0 min (71 atoms, 16 k-points, spin-polarised) on 16 vCPUs, summing to 9.1 min.", "r²SCAN single point, 3 runs (71 atoms): from 3 s (16 k-points) to 9 s (150 k-points) on one H100 GPU, summing to 17 s.", "r²SCAN single point (36 atoms, 32 k-points): 48 s on 4 vCPUs (Intel Xeon Platinum 8488C).", "Together these used 3.2 vCPU-hours and 25 s of an H100.", "Its runs, timed or not, include those on the perfect crystal, but not any shared ones behind its element's energy."]}}